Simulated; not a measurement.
{"material": "amorphous As₁₅Ge₈S₆₈Te₉", "family": "infrared chalcogenide glasses", "design": {"base": "S", "second": "As", "second_percent": 15, "third": "Ge", "third_percent": 8, "fourth": "Te", "fourth_percent": 9}, "nominal_atomic_percent": {"As": 15.0, "Ge": 8.0, "S": 68.0, "Te": 9.0}, "method": "One cell of this glass, which learned potentials quenched from the melt and DFT then relaxed. One cell's values scatter about the glass's. The melts were cooled under a load, which was chosen to bring six trial glasses near their measured densities. So fast a quench leaves more disorder than a real glass has, and the composition may really crystallise or unmix. VASP then calculated the cells in r²SCAN+rVV10 at one k-point, without spin. A cell counts as relaxed if no force is over 0.15 eV/Å. A learned potential proposes how the ions follow a strain or a field, and directions in which it slides are pinned. That can leave one cell's modulus a fifth too high. The moduli are Voigt's averages, an upper bound. Neighbours are counted within 0.4 Å of the sum of their covalent radii but not across four-membered rings, and their means are over the atoms. The mean bond length averages each kind of bond's median. The formation energy is from the elements' crystals and molecules, whose runs had their own cutoff and k-meshes, with no correction. The electrons' responses are plain r²SCAN's. The spectrum is of independent electrons on a finer mesh, with the empty bands raised by HSE06's shift. Tauc's line is fitted where α is 100,000 to 400,000 per cm. The index is at 1550 nm, from that spectrum alone. The index leaves out the defects' absorption, below the Tauc gap or under 0.25 eV in r²SCAN. A nearly gapless cell's index can be a fifth from the others'.", "check_against_measurements": {"summary": "Against measurements on chalcogenide films and glasses, this method's mean error, and its root-mean-square error in a change, were: density 3% low and 4% (32 cases, and 1 with no value); Young's modulus 14% low and 20% (32 cases); index 7% high and 11% (18 cases); dielectric constant κ 4% high and 24% (8 cases, and 2 with no value); Tauc gap 22% low and 29% (27 cases). Over amorphous materials of all sorts, they were 1% high and 2% for 50 bond lengths, and 1% high and 13% for 53 coordination numbers. Between like materials the Tauc gap did no better than predicting no change. There were too few cases to judge dielectric constant κ. No formation energy or thermal conductivity was compared.", "properties": {"density": {"bar": "met", "least_change_taken_as_resolved": "10%"}, "Young's modulus": {"bar": "missed, with an error in a change of 20%, against a bar of 13% and 44% for predicting no change", "least_change_taken_as_resolved": "22%"}, "refractive index": {"bar": "missed, with an error in a change of 11%, against a bar of 3.5% and 22% for predicting no change", "least_change_taken_as_resolved": "13%"}, "mean bond length": {"bar": "missed, with an error in a change of 2.7% among films, against a bar of 2% and 22% for predicting no change", "least_change_taken_as_resolved": "4%"}, "mean coordination number": {"bar": "missed, with an error in a change of 13% (15% among films), against a bar of 10% and 69% for predicting no change", "least_change_taken_as_resolved": "17%"}}, "failed": {"Tauc gap, between like materials": "an error in a change of 29%, against a bar of 9% and 24% for predicting no change"}}, "atoms_in_the_cell": {"As": 14, "Ge": 8, "S": 66, "Te": 9}, "density_g_per_cm3": 3.029, "youngs_modulus_gpa": 11.477, "mean_coordination": 2.309, "mean_bond_length_angstrom": 2.259, "formation_energy_ev_per_atom": -0.058, "static_dielectric_constant": 8.141, "refractive_index": 2.399, "tauc_gap_ev": 1.943, "bulk_modulus_gpa": 10.192, "shear_modulus_gpa": 4.373, "electronic_dielectric_constant": 5.625, "hse06_gap_between_levels_at_gamma_ev": 1.388, "failures": [], "structure_from_the_learned_potential": {"cubic_cell_side_angstrom": 13.854, "positions_angstrom": {"As": [[7.405, 7.308, 1.216], [6.244, 0.653, 11.807], [1.565, 3.309, 1.328], [7.185, 11.199, 8.184], [11.297, 1.413, 12.428], [0.938, 13.42, 10.147], [1.31, 11.707, 1.926], [10.816, 10.286, 0.788], [10.001, 2.065, 9.509], [11.684, 4.172, 7.473], [7.198, 10.631, 0.825], [12.912, 1.596, 2.447], [2.518, 7.785, 7.394], [4.441, 6.879, 0.037]], "Ge": [[0.596, 12.648, 6.751], [7.94, 7.94, 6.874], [8.891, 5.105, 4.934], [10.757, 3.649, 3.268], [4.388, 0.348, 9.01], [8.517, 13.64, 0.341], [0.564, 5.336, 6.707], [10.003, 10.234, 8.257]], "S": [[4.617, 12.52, 1.495], [6.531, 9.621, 6.67], [13.508, 0.895, 12.877], [10.981, 0.26, 10.504], [1.735, 7.199, 11.426], [0.868, 2.614, 3.373], [10.11, 8.414, 6.969], [11.983, 12.289, 4.335], [12.021, 10.686, 12.647], [10.74, 13.775, 0.219], [0.619, 1.586, 11.223], [3.793, 2.876, 1.434], [12.709, 9.065, 4.277], [0.604, 6.537, 4.818], [8.222, 12.246, 2.056], [1.792, 11.433, 13.554], [13.523, 9.371, 12.465], [11.908, 3.413, 1.381], [7.668, 2.47, 11.838], [1.608, 5.535, 1.553], [3.206, 13.116, 10.542], [7.43, 3.115, 13.788], [9.037, 5.852, 9.327], [4.821, 5.403, 12.175], [5.734, 2.688, 4.827], [11.239, 8.133, 1.124], [12.226, 12.646, 6.337], [7.09, 9.171, 2.514], [8.318, 3.935, 6.804], [9.098, 11.98, 7.221], [2.877, 13.43, 1.865], [11.68, 3.591, 9.674], [8.547, 3.869, 3.101], [5.625, 13.382, 5.797], [2.53, 9.946, 2.655], [12.722, 6.218, 7.875], [3.939, 8.292, 9.139], [6.562, 0.364, 9.595], [4.596, 3.845, 6.084], [11.09, 5.452, 4.551], [1.686, 12.806, 4.864], [8.369, 10.03, 9.761], [3.865, 2.414, 13.277], [3.678, 2.471, 8.935], [7.158, 1.422, 1.079], [3.264, 4.085, 12.247], [11.404, 1.712, 4.14], [7.581, 6.88, 4.907], [8.946, 9.895, 13.396], [10.501, 1.474, 7.348], [0.828, 0.558, 8.129], [11.903, 10.497, 9.34], [1.373, 11.022, 8.141], [5.21, 3.469, 8.02], [2.65, 8.84, 10.638], [8.709, 1.962, 6.446], [11.182, 10.416, 4.196], [4.245, 12.859, 7.212], [3.919, 7.908, 5.716], [6.336, 7.916, 13.14], [4.817, 0.887, 4.478], [2.445, 5.565, 7.845], [13.628, 3.282, 6.641], [7.301, 6.626, 8.621], [5.606, 6.019, 1.808], [7.71, 12.822, 12.29]], "Te": [[9.586, 7.251, 11.292], [13.014, 5.361, 12.863], [13.585, 9.28, 7.992], [4.113, 10.907, 13.483], [2.775, 10.44, 5.047], [10.205, 5.153, 12.932], [13.048, 7.402, 10.971], [2.714, 6.211, 3.677], [13.444, 8.727, 1.969]]}}, "structure_relaxed_by_dft": {"cubic_cell_side_angstrom": 13.896, "positions_angstrom": {"As": [[7.418, 7.419, 1.289], [6.221, 0.644, 11.827], [1.628, 3.25, 1.368], [7.162, 11.136, 8.428], [11.326, 1.331, 12.439], [0.911, 13.538, 10.253], [1.264, 11.92, 1.862], [10.772, 10.211, 0.789], [10.136, 2.034, 9.509], [11.771, 4.138, 7.432], [7.148, 10.7, 0.868], [12.997, 1.619, 2.477], [2.513, 7.913, 7.257], [4.481, 6.829, 0.103]], "Ge": [[0.511, 12.724, 6.868], [7.955, 7.984, 6.904], [8.902, 5.153, 4.963], [10.803, 3.688, 3.292], [4.365, 0.351, 8.979], [8.58, 13.683, 0.326], [0.564, 5.401, 6.59], [10.017, 10.219, 8.339]], "S": [[4.611, 12.564, 1.414], [6.509, 9.658, 6.809], [13.533, 0.868, 12.954], [11.135, 0.208, 10.482], [1.762, 7.171, 11.442], [0.901, 2.656, 3.425], [10.114, 8.502, 6.903], [11.921, 12.392, 4.511], [11.931, 10.591, 12.632], [10.811, 13.735, 0.195], [0.672, 1.635, 11.39], [3.869, 2.89, 1.489], [12.779, 9.183, 4.309], [0.578, 6.59, 4.697], [8.26, 12.292, 2.047], [1.723, 11.491, 13.549], [13.452, 9.324, 12.522], [11.98, 3.434, 1.415], [7.622, 2.497, 11.841], [1.688, 5.487, 1.525], [3.193, 13.173, 10.526], [7.5, 3.151, 13.793], [9.203, 5.916, 9.306], [4.918, 5.35, 12.301], [5.819, 2.592, 4.809], [11.299, 8.096, 1.19], [12.173, 12.599, 6.534], [6.97, 9.277, 2.588], [8.354, 3.963, 6.83], [9.048, 12.046, 7.498], [2.914, 13.534, 1.82], [11.853, 3.529, 9.635], [8.582, 3.881, 3.149], [5.763, 13.372, 5.868], [2.318, 10.097, 2.698], [12.741, 6.224, 7.774], [3.888, 8.311, 9.095], [6.534, 0.413, 9.597], [4.657, 3.795, 5.99], [11.106, 5.498, 4.585], [1.562, 12.999, 4.959], [8.418, 9.871, 9.863], [3.958, 2.379, 13.398], [3.604, 2.449, 8.759], [7.272, 1.465, 1.05], [3.366, 4.01, 12.3], [11.459, 1.738, 4.145], [7.545, 6.905, 4.953], [8.86, 9.846, 13.494], [10.554, 1.486, 7.319], [0.739, 0.621, 8.23], [11.935, 10.369, 9.42], [1.302, 11.113, 8.255], [5.192, 3.457, 7.962], [2.61, 8.826, 10.605], [8.748, 1.991, 6.467], [11.221, 10.499, 4.248], [4.327, 12.823, 7.22], [3.91, 8.109, 5.583], [6.337, 7.943, 13.238], [4.942, 0.77, 4.489], [2.47, 5.666, 7.68], [13.721, 3.315, 6.551], [7.422, 6.616, 8.656], [5.7, 6.017, 1.875], [7.788, 12.937, 12.268]], "Te": [[9.703, 7.22, 11.374], [13.095, 5.365, 12.955], [13.644, 9.301, 8.006], [4.032, 10.938, 13.463], [2.734, 10.706, 5.046], [10.297, 5.062, 12.911], [13.13, 7.307, 10.984], [2.729, 6.318, 3.603], [13.496, 8.844, 1.995]]}}, "run_times": ["melt and quench on a learned NEP in LAMMPS, and an anneal on PET-MAD-S 1.6, 6 runs (97 to 103 atoms): 1,048 to 1,669 s each on 4 vCPUs (AMD EPYC).", "r²SCAN+rVV10 relaxation in VASP, 6 runs (97 to 103 atoms): 543 to 2,961 s each on 16 vCPUs (AMD EPYC).", "r²SCAN response to a field in VASP, 3 runs (97 to 103 atoms): 1,596 to 4,800 s each on 16 vCPUs (AMD EPYC).", "r²SCAN+rVV10 force constants in VASP, 3 runs (97 to 103 atoms): 528 to 673 s each on 16 vCPUs (AMD EPYC, Intel Xeon).", "r²SCAN+rVV10 elastic constants in VASP, 5 runs (97 to 103 atoms): 878 to 2,196 s each on 16 vCPUs (AMD EPYC, Intel Xeon).", "HSE06 levels in VASP, 4 runs (97 to 103 atoms): 122 to 220 s each on 16 vCPUs (AMD EPYC, Intel Xeon).", "r²SCAN optical spectrum in VASP, 4 runs (97 to 103 atoms): 417 to 1,040 s each on 16 vCPUs (AMD EPYC, Intel Xeon).", "r²SCAN response to a field in VASP, with no result: 119 s on 16 vCPUs (AMD EPYC).", "r²SCAN+rVV10 elastic constants in VASP, with no result: 404 s on 16 vCPUs (AMD EPYC)."]}